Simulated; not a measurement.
{"formula": "La2RuAgZn", "space_group": "P2_1/m", "property": "plasma frequency and Fermi velocity", "method": {"name": "r²SCAN", "program": "The DFT code and BoltzTraP2 26.3.1", "known_error": "In our tests on 28 metals, its plasma frequencies missed the measured ones by 13% in the median and were mostly too high, most of all in the magnets Fe and FeSn, at 1.7 and 2.6 times the measured."}, "notes": ["BoltzTraP2 interpolated the bands from 1743 irreducible k-points. The sums over the Fermi surface are at 300 K, without spin–orbit coupling. The plasma frequency is Drude's, unscreened. All electrons are taken to have one mean free path λ, which isn't calculated. Correlations that make electrons heavier are left out."], "values": {"plasma_frequency_eV": 2.94, "rms_fermi_velocity_1e5_m_per_s": 3.41, "resistivity_times_mean_free_path_1e-16_ohm_m2": 20.5, "lowest_plasma_frequency_eV": 2.46, "highest_plasma_frequency_eV": 3.47, "resistivity_times_mean_free_path_along_best_axis_1e-16_ohm_m2": 16.0, "resistivity_times_mean_free_path_along_worst_axis_1e-16_ohm_m2": 27.3}, "structure": {"cell": {"a": 7.668, "b": 4.212, "c": 7.896, "beta": 107.74}, "sites": [["La", "2e", 0.1262, 0.25, 0.3475], ["La", "2e", 0.2719, 0.25, 0.9601], ["Ru", "2e", 0.8642, 0.25, 0.891], ["Ag", "2e", 0.6612, 0.25, 0.3413], ["Zn", "2e", 0.5512, 0.25, 0.6559]], "relaxed_in": "r²SCAN", "starting_structure": "a calculated one from the Alexandria database"}, "ground_state": {"method": "r²SCAN", "program": "dft", "energy_above_hull_meV_per_atom": 46, "magnetic_order": "none"}, "notes_on_the_results": {"notes": ["The plasma frequency is 3.47 eV along b, 2.81 normal to the ab plane and 2.46 along a, with a root mean square of 2.94. On their own k-mesh, these sums have 0.69 states per eV and atom at the Fermi level.", "The resistivity times λ is 16.0 × 10⁻¹⁶ Ω m² along b, 21.0 normal to the ab plane and 27.3 along a, with a harmonic mean of 20.5."]}, "run_times": {"this_property": ["r²SCAN single point with band energies, 8 runs (10 atoms, 200 k-points): from 16 s (bands at 91 k-points) to 39 s (bands at 872 k-points) on 16 vCPUs (AMD EPYC), summing to 3.5 min.", "BoltzTraP2, band interpolation and Boltzmann transport, 4 runs (10 atoms, 6 bands): from 3 s (91 irreducible k-points) to 16 s (1,743 irreducible k-points) on 4 vCPUs (AMD EPYC), summing to 26 s.", "Together these used 57 vCPU-minutes."]}}